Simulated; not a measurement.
{"formula": "Y8Pt3Se4S", "space_group": "R-3m", "property": "relaxed structure and formation energy", "method": {"name": "r²SCAN", "program": "dft", "known_error": "On compounds other than oxides and halides in our tests, it missed measured formation enthalpies by 0.06 eV per atom and volumes by 1.6% on average. Its competing phases and elements may have used any of our builds. Put on one zero, their energies agreed within 0.13 meV per atom in nine of ten, but about one magnetic run in fifty ended in another state."}, "notes": ["A learned potential took the relaxation's first steps, and DFT finished it. No distortion of lower symmetry was looked for, except any that an order of spins or orbitals brings, so the crystal may be unstable against one.", "The values with spin–orbit coupling rest on a further run, with no atom moved. All the others leave it out.", "The hull is built from a list of measured and predicted phases of these elements, in the same method. Most of those were relaxed by a learned potential and then loosely by DFT, which in a few left the potential's cell as it was.", "In our tests the cohesive energies of 22 transition metals missed by 0.4 eV per atom on average, and a compound carries its elements' errors in proportion.", "The states at the Fermi level are averaged over about 0.1 eV.", "A label such as Y1 counts that element's sites, in the structure's order.", "The formation energy is relative to hcp Y (ferromagnetic in r²SCAN, unlike the real metal; the moments lower that metal by about 40 meV per Y atom), fcc Pt, trigonal Se and orthorhombic S₈.", "Our list of phases has no other structure of this formula, so none was compared."], "values": {"formation_energy_eV_per_atom": -1.774, "energy_above_hull_meV_per_atom": 52, "cohesive_energy_eV_per_atom": 5.72, "band_gap_eV": 0.0, "states_at_fermi_level_per_eV_per_atom": 0.66, "unenhanced_sommerfeld_coefficient_mJ_per_K2_per_mol_of_atoms": 1.56, "density_g_per_cm3": 7.04, "volume_Å3_per_atom": 24.23, "magnetic_order": "none", "formation_energy_with_spin_orbit_eV_per_atom": -1.772, "band_gap_with_spin_orbit_eV": 0.0, "states_at_fermi_level_with_spin_orbit_per_eV_per_atom": 0.58, "dimensions_of_bonding": 3, "is_polar": false, "nearest_neighbours_Å": {"Y–Pt": 2.81, "Y–S": 2.86, "Y–Se": 2.93}, "neighbours": {"Y1": "3 Pt at 2.81 Å and 3 Se at 2.99 Å", "Y2": "2 Pt at 2.81 Å, 1 S at 2.86 Å and 3 Se (1 at 2.93 and 2 at 2.98 Å)", "Pt": "6 Y at 2.81 Å [octahedron]", "Se1": "6 Y at 2.93 Å [SeY₆ octahedron, angles 85 to 95°]", "Se2": "6 Y (4 at 2.98 and 2 at 2.99 Å) [SeY₆ octahedron, angles 85 to 95°]", "S": "6 Y at 2.86 Å [SY₆ octahedron]"}, "shortest_distances_of_other_pairs_Å": {"Y–Y": 3.92}, "lowest_mixture_of_other_formulas": [{"formula": "Y6PtSe5", "space_group": "C2/m", "share_of_atoms": 0.6, "formation_energy_eV_per_atom": -1.953, "structure_is_from": "Alexandria"}, {"formula": "YPt", "space_group": "Pnma", "share_of_atoms": 0.275, "formation_energy_eV_per_atom": -1.351, "structure_is_from": "the Materials Project"}, {"formula": "YS", "space_group": "Fm-3m", "share_of_atoms": 0.125, "formation_energy_eV_per_atom": -2.264, "structure_is_from": "the Materials Project"}], "energy_above_that_mixture_meV_per_atom": 52}, "structure": {"cell": {"a": 8.055, "c": 20.695}, "sites": [["Y", "6c", 0, 0, 0.2428], ["Y", "18h", 0.164, 0.836, 0.0887], ["Pt", "9d", 0.5, 0, 0.5], ["Se", "3a", 0, 0, 0], ["Se", "9e", 0.5, 0, 0], ["S", "3b", 0, 0, 0.5]], "relaxed_in": "r²SCAN", "before_relaxation": {"source": "a calculated one from the Alexandria database", "space_group": "R-3m", "cell": {"a": 8.066, "c": 20.846}, "sites": [["Y", "6c", 0, 0, 0.2436], ["Y", "18h", 0.1647, 0.8353, 0.0881], ["Pt", "9d", 0.5, 0, 0.5], ["Se", "3a", 0, 0, 0], ["Se", "9e", 0.5, 0, 0], ["S", "3b", 0, 0, 0.5]]}}, "notes_on_the_results": {"notes": ["Through its 3 Se, Y1 shares edges with 3 Y, and corners with 9 Y (Y–Se–Y 85 to 180°). Through its 3 Se and 1 S, Y2 shares edges with 5 Y, and corners with 10 Y (Y–Se/S–Y 85 to 180°). That count leaves out Pt.", "No lower state came from starting with parallel or opposed spins. The first, coarse run had moments, which died in the relaxation."]}, "run_times": {"relaxation_and_ground_state": ["The learned potential PET-MAD, first guess at the structure, which DFT may not use (16 atoms): 13 s on 4 vCPUs (AMD EPYC).", "r²SCAN single point, 3 runs (16 atoms): from 15 s (108 k-points, light settings) to 22 s (3×3×3 k-mesh, spin-polarised) on 4 vCPUs (Intel Xeon), summing to 53 s.", "r²SCAN single point, 9 runs: from 7 s to 52 s (both of those: 16 atoms, 108 k-points, spin-polarised, light settings) on 16 vCPUs, summing to 2.7 min.", "r²SCAN relaxation (16 atoms, 100 k-points, spin-polarised, 5 steps): 18 s on 16 vCPUs (AMD EPYC).", "r²SCAN single point with band energies (16 atoms, 5×5×5 k-mesh, bands at 65 k-points): 12 s on 16 vCPUs (AMD EPYC).", "r²SCAN single point with density of states (16 atoms, 4×4×4 k-mesh, 8×8×8 k-mesh for the density of states): 10 s on 16 vCPUs (AMD EPYC).", "r²SCAN+SOC single point with density of states (16 atoms, 4×4×4 k-mesh, 8×8×8 k-mesh for the density of states): 28 s on 16 vCPUs (AMD EPYC).", "Together these used 66 vCPU-minutes."]}}